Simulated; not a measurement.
{"formula": "FrLaHgTe3", "space_group": "Cmcm", "property": "electric field gradients and quadrupole couplings", "method": {"name": "r²SCAN+rVV10", "program": "dft", "known_error": "These runs use's own PAW data, which differ from the ground state's."}, "notes": ["The gradients are for atoms at rest. Vzz is the tensor's principal value of largest size. A coupling is the size of eQVzz/h, for the isotope's tabulated quadrupole moment Q (Stone, IAEA, INDC(NDS)-0833, 2021). A site's number counts its element's sites in the structure's order.", "Spin–orbit coupling is left out, which can move the gradients at and beside Hg and Te. In our tests it moved some heavy elements' by next to nothing, and Bi's in Bi₂Se₃ by over half.", "We haven't compared a gradient at Fr and Hg with measurement, so the known error doesn't cover it.", "The remaining notes are on the crystal's structure and ground state.", "Nearly all the compounds of Fr from which the hull is built are copies of like elements' compounds, so a missing competing phase is likelier than usual.", "The gap in r²SCAN+rVV10 is typically 20 to 30% too narrow, by our tests.", "With spin–orbit coupling a gap in r²SCAN+rVV10 is usually too narrow, so it needn't be nearer the real one than the gap without."], "structure": {"cell": {"a": 4.647, "b": 16.969, "c": 12.119}, "sites": [["Fr", "4c", 0, 0.2532, 0.25], ["Hg", "4c", 0, 0.543, 0.25], ["La", "4a", 0, 0, 0], ["Te", "4c", 0, 0.9364, 0.25], ["Te", "8f", 0, 0.3719, 0.5515]], "relaxed_in": "r²SCAN+rVV10", "starting_structure": "a guess, made by putting other elements into a structure that a learned potential had relaxed, and scaling its cell"}, "values": {"sites": {"Fr": {"Vzz_1e21_V_per_m2": 6.02, "asymmetry": 0.09}, "Hg": {"Vzz_1e21_V_per_m2": -14.8, "asymmetry": 0.34, "Vzz_axis": "along c", "isotope": "201Hg", "quadrupole_coupling_size_MHz": 138, "highest_NQR_line_MHz": 70.5}, "La": {"Vzz_1e21_V_per_m2": 4.25, "asymmetry": 0.17, "isotope": "139La", "quadrupole_coupling_size_MHz": 21.2, "highest_NQR_line_MHz": 4.53}, "Te1": {"Vzz_1e21_V_per_m2": -25.3, "asymmetry": 0.79}, "Te2": {"Vzz_1e21_V_per_m2": 40.1, "asymmetry": 0.01}}}, "ground_state": {"method": "r²SCAN+rVV10", "program": "dft", "energy_above_hull_meV_per_atom": 0, "magnetic_order": "none"}, "run_times": {"this_property": ["r²SCAN+rVV10 single point with electric field gradients (12 atoms, 96 k-points): 51 s on 4 vCPUs (Intel Xeon)."]}}